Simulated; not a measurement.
{"step": "CH3NH* → CH3N* + H*", "face": "Mo(321)", "about": "Part of a network of reactions for the thermal atomic layer deposition of Mo on itself. The slab was cut from the crystal at rev-vdW-DF2's lattice (a = 3.149 Å), and is 8.2 Å thick, with its lowest 45% of atoms held. It has narrow (110) terraces, between close-packed steps. In rev-vdW-DF2's tests of this slab with Cl, CO and an adatom, a finer k-mesh than the energies' moved an energy of adsorption by up to 0.02 eV (0.9%), a wider cell (where the site was the same) by 0.010 eV (0.5%), and more held layers by 0.007 eV (0.4%), where the percentages are of those energies' mean size.", "method": "Plane-wave PAW DFT in our DFT code. rev-vdW-DF2 made the structures and vibrations, from starts that learned potentials proposed, and r²SCAN+rVV10, optB88-vdW and RPBE are single points on those structures. optB88-vdW is close kin to rev-vdW-DF2, so their agreement shows little, and RPBE has no dispersion, so it binds large fragments too weakly. A star marks what is adsorbed. Each fragment is alone in its cell on a clean face, where a film that grows is crowded and rough. Energies are electronic, with no zero-point energy unless they say so. The slab is Mo66, with its lowest 30 atoms held, in a cell of 1.11 nm² by 25 Å, with a dipole correction. Its k-mesh is 2×2 shifted for structures and 3×3 for energies, which are extrapolated from a Gaussian smearing of 0.2 eV. Each energy had a search for lower electronic states. rev-vdW-DF2's also tested for a magnet, and the other methods have spin only where it found one. Wavenumbers are with the slab held still, so by the reduced mass the stretch of a bond to one of its atoms is too low, by up to about half where that atom is much the lighter. Reactants and products are each at their lowest found, and apart, from runs that aren't among those timed here. Atoms count as bonded within 1.22 times the sum of their covalent radii plus 0.1 Å, and hollows of different stacking aren't told apart.", "search": "The learned potential PET-MAD began 18 scans and 40 guesses with the bonds half made, and refined the lowest, which it also tried at 24 other places. Another learned potential climbed from 32 copies of the lowest tops. DFT tried 3 of the lowest paths, and a lower one may exist. Moves between sites and conformers are taken to be faster than the step. One calculator jumped between all these structures, which is the likely cause of any warning on its trajectory's energy.", "known_errors": ["Against 15 barriers of small molecules on Ru, Rh, Ir and NiAl, derived from measurements (three are those of functionals that match molecular beams, one of them RPBE), the mean absolute error was 0.41 eV (46% of the mean size) in rev-vdW-DF2, 0.50 (55%) in r²SCAN+rVV10, 0.35 (39%) in optB88-vdW and 0.16 (18%) in RPBE. On average rev-vdW-DF2 put the 7 from the gas 0.56 eV (77%) too low, the 5 splittings on the surface 0.29 eV (31%) too low and the 3 recombinations 0.28 eV (22%) too high. In rev-vdW-DF2, 29 differences between them of over 0.2 eV (0.87 on average) were 58% off, and 86% had the right sign. So rev-vdW-DF2 missed our pass mark (0.2 eV and 25%, with differences under 50% off and 85% right in sign). RPBE met it. Trends between faces are barely tested. No measured case had a halogen, a precursor or a large ligand, or was on Mo or a silicide.", "A random 162 steps were searched again on PET-MAD alone, about three times as hard and from another seed. In rev-vdW-DF2 its top was over 0.1 eV lower (about 14% of a typical barrier) in 24, and that much higher in 11. Only 10 of the lower ones were converged saddles that lead to the products, and those were at most 0.5 eV lower.", "As a test of the program alone, VASP made r²SCAN+rVV10 single points on the same structures for 1099 steps of smaller fragments without spin. Its barriers differed from our DFT code's by a mean 0.004 eV (0.6% of their mean size), and by at most 0.03."], "outcome": "The top is a saddle that was converged on DFT's forces, with a negative curvature along its mode. DFT relaxations from its two sides gave the structures before and after it. Those could stop at 0.05 eV/Å, so either may be a shelf and no true minimum.", "top_above_the_reactants_eV": {"rev-vdW-DF2": 0.93, "r²SCAN+rVV10": 0.98, "optB88-vdW": 1.01, "RPBE": 1.17, "range": "0.24 eV, 23% of their mean size (0.08 eV without RPBE)"}, "reaction_energy_eV": {"rev-vdW-DF2": -0.5, "r²SCAN+rVV10": -0.57, "optB88-vdW": -0.47, "RPBE": -0.37, "range": "0.20 eV, 42% of their mean size (0.10 eV without RPBE)", "signs": "agree"}, "rates": {"about": "By transition-state theory, at kT/h over the highest in free energy of the top and the two sides, with no tunnelling, diffusion or count of equivalent paths. Where two fragments meet, a constant is per site, and is to be multiplied by both coverages. The adsorbate's atoms vibrate harmonically on a rigid slab, with imaginary modes and those under 50 cm⁻¹ raised to that, which understates the entropy of what is loosely bound.", "°C": [200, 300, 400], "forward": {"rev-vdW-DF2_zero_point_change_to_the_top_eV": -0.18, "rev-vdW-DF2_prefactor_over_the_top_at_300_°C_per_s": "6.2e+12", "log10_rate_constant_per_s": {"rev-vdW-DF2": [4.8, 6.3, 7.3], "r²SCAN+rVV10": [4.2, 5.8, 6.9], "optB88-vdW": [3.9, 5.5, 6.6], "RPBE": [2.2, 4.1, 5.5], "range": [2.6, 2.2, 1.8], "range_without_RPBE": [0.9, 0.8, 0.7]}}, "backward": {"rev-vdW-DF2_zero_point_change_to_the_top_eV": -0.03, "rev-vdW-DF2_prefactor_over_the_top_at_300_°C_per_s": "4.2e+12", "log10_rate_constant_per_s": {"rev-vdW-DF2": [-2.3, 0.4, 2.2], "r²SCAN+rVV10": [-3.6, -0.8, 1.2], "optB88-vdW": [-2.9, -0.2, 1.8], "RPBE": [-3.5, -0.7, 1.3], "range": [1.3, 1.2, 1.0], "range_without_RPBE": [1.3, 1.2, 1.0]}}}, "in_rev-vdW-DF2": {"apart": {"CH3NH*": "N to 2 Mo", "CH3N*": "N to 3 Mo", "H*": "H to 2 Mo"}, "along_the_path": {"before": {"eV_against_the_top_on_the_structures_mesh": -0.89, "parting_N5–H6_Å": 1.03, "bonded": "N to 2 Mo"}, "top": {"eV_against_the_top_on_the_structures_mesh": 0.0, "parting_N5–H6_Å": 1.33, "bonded": "N to 3 Mo; H to 1 Mo"}, "after": {"eV_against_the_top_on_the_structures_mesh": -1.08, "parting_N5–H6_Å": 2.38, "bonded": "N to 3 Mo; H to 3 Mo"}}, "at_the_top": {"bonds_to_the_slab_Å": {"N5–Mo(s)": [2.1, 2.13, 2.34], "H6–Mo(s)": [1.87]}, "own_bonds_Å": {"C1–H2": 1.1, "C1–H3": 1.1, "C1–H4": 1.1, "C1–N5": 1.48, "N5–H6": 1.33}, "bader_charge_e": -0.8, "bader_charges_e": {"C1": 0.3, "H2": 0.01, "H3": 0.02, "H4": 0.02, "N5": -1.16, "H6": 0.02}, "work_function_eV": {"clean": 4.45, "with_it": 4.17}, "d_band_centre_of_the_bonded_atoms_when_clean_eV": -0.18, "largest_move_of_a_slab_atom_Å": 0.16, "wavenumbers_cm-1": "1108i 101 151 162 285 339 451 552 989 1076 1079 1379 1423 1431 1641 2901 2963 2994", "structure_Å": "C1 0.00 0.00 2.23; H2 -0.67 -0.56 2.90; H3 -0.22 1.08 2.33; H4 1.04 -0.18 2.56; N5 -0.20 -0.46 0.84; H6 0.73 0.36 0.35; Mo(s) 0.04 0.25 -1.38; Mo(s) -2.14 -0.53 0.05; Mo(s) 0.07 -2.40 0.01"}}, "run_times": ["a search for a fragment's poses with the learned potential PET-MAD (72 atoms): 129 s on 16 vCPUs (Intel Xeon).", "a search for a step's saddles with the learned potential PET-MAD (72 atoms): 934 s on 16 vCPUs (Intel Xeon).", "rev-vdW-DF2 search for a saddle and its ends in our DFT code, with the learned potential PET-MAD choosing the steps (72 atoms): 2,352 s on 16 vCPUs (Intel Xeon).", "rev-vdW-DF2 relaxation of a slab in our DFT code (66 atoms): 29 s on 16 vCPUs (AMD EPYC).", "rev-vdW-DF2 single point on a slab in our DFT code, with a search for lower electronic states, 3 runs (66 to 72 atoms): 16 to 396 s each on 16 vCPUs (AMD EPYC).", "r²SCAN+rVV10 single point on a slab in our DFT code, with a search for lower electronic states, 2 runs (66 to 72 atoms): 117 to 275 s each on 16 vCPUs (AMD EPYC, Intel Xeon).", "optB88-vdW single point on a slab in our DFT code, with a search for lower electronic states, 2 runs (66 to 72 atoms): 36 to 148 s each on 16 vCPUs (AMD EPYC, Intel Xeon).", "RPBE single point on a slab in our DFT code, with a search for lower electronic states, 2 runs (66 to 72 atoms): 34 to 210 s each on 16 vCPUs (AMD EPYC, Intel Xeon).", "searches for saddles and their ends with a learned potential, and not DFT (72 atoms): 6 s on one shared H100.", "rev-vdW-DF2 force constants of an adsorbate by finite differences in our DFT code (72 atoms): 531 s on 16 vCPUs (AMD EPYC)."]}